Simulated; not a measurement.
{"material": "amorphous SiO₂/largely crystalline HfO₂ with an oxide layer of 75% Lu and 25% Al", "family": "dipole layers between amorphous silica and largely crystalline hafnia", "design": {"dopant": "Al", "codopant": "Lu", "share": 75}, "added_cations_1e14_per_cm2": {"Al": 1.81, "Lu": 5.44}, "method": "Learned potentials made this structure. NEP89 quenched the two films, and PET-MAD relaxed them, and then, with every mass set to 25 u, melted the middle of the stack at 5000 K, held it at 3200 K for 4.5 ps, cooled it to 1400 K in 9 ps and then to 100 K, and relaxed it. r²SCAN at 500 eV (PAW, Γ point, dipole correction) then relaxed it for up to 12 steps, towards 0.12 eV/Å. Atoms tagged 0 stayed where the potentials put them, and those tagged 2 moved as one body. The undoped stacks' and crystalline oxides' values were calculated beforehand in the DFT code, with the same PAW files. A threshold shift is the vacuum step of a blank, which is the same stack with a layer of HfO₂, less this stack's.", "check_against_measurements": "This method missed its check: for six elements, differences between mean shifts were 0.32 V off, where 0.25 was allowed and predicting no change gives 0.44. That supports a large change's direction, and not its size. The other quantities are unchecked. Measured with Al alone, in other stacks: +40 mV for each 10¹⁴/cm² (Suarez-Segovia et al., IEEE Electron Device Letters), and +0.12 V for 0.56 nm of its oxide (Zheng et al., IEEE Transactions on Electron Devices, 2022). No measured shift was compared for Lu.", "limits": "There is no silicon channel, gate metal or fixed charge, and the layer was put at the interface by hand. The potentials have no explicit long-range electrostatics. PET-MAD's energies favour large dipoles more than r²SCAN's do, so it probably exaggerates differences between layers. The slab's free faces can set its gap. The melt's height is fixed by an assumed volume for each oxide, which the added thickness mostly repeats.", "note": "This is one small glass. Its step scatters from glass to glass by 0.6 to 1.2 V, depending on the layer, so only the mean of many is a prediction. A state's shares are as the DFT code divides it among the atoms, and another division would give other shares.", "zero_of_the_shifts": "The blank only adds HfO₂ to HfO₂, which should shift nothing, yet its vacuum step lies 0.26 ± 0.05 V from that of the stack with no layer, for an unknown cause. So the zero of these shifts is unsure by about that much, and those from the blank were mostly more negative than the measured ones. This layer's mean shift is negative from the blank and positive from the stack with no layer, so the calculation doesn't show which way it moves a threshold.", "threshold_shift_of_all_cells_V": {"mean": -0.116, "standard_error": 0.075, "cells": 128, "mean_from_the_stack_with_no_layer": 0.149}, "r2SCAN": {"vacuum_step_hafnia_less_silica_eV": -1.179, "slab_gap_eV": 4.161, "highest_filled_state_shares": {"O": 0.96, "Si": 0.0, "Hf": 0.04, "Lu": 0.0, "Al": 0.0}, "lowest_empty_state_shares": {"O": 0.41, "Si": 0.0, "Hf": 0.58, "Lu": 0.0, "Al": 0.0}, "threshold_shift_V": -0.501, "largest_force_left_eV_per_angstrom": 0.101, "dopants": {"Al": {"effective_coordination_number": 3.9, "oxygen_bond_angstrom": 1.783, "share_of_its_oxygens_on_Si": 0.62, "share_of_its_oxygens_on_Hf": 0.62}, "Lu": {"effective_coordination_number": 4.78, "oxygen_bond_angstrom": 2.181, "share_of_its_oxygens_on_Si": 0.62, "share_of_its_oxygens_on_Hf": 0.42}}, "Si_O_Si_bridges": 39, "oxygens_on_one_Si": 19, "O_O_bonds": 0}, "structure_from_the_learned_potentials": {"cell_angstrom": [10.5, 10.5, 29.0], "elements": "O O Si O O Si O Si Si O O O Si O O O O O O O O O O Si O O O O O Si Si O Si Si O O O O Si O O O O Si Si O Si Si Si O O Si Si O Si O O O Si O O O Si O Si O O Si O O O Si O O Hf O O O Hf O Hf O O O O O O Hf O O Hf O O O O O Hf O Hf O Hf O Hf O Hf Hf O Hf Hf Hf O Hf O O Hf O O Hf O Hf O Hf O O O O O O O O Hf Hf O Hf O O O O Hf O Hf O O O O O O Lu O O O Lu Lu O Al Lu O Lu O Al O O O Lu", "tags": "10111001000001111011110001100110010111100010001010000010110100100001101012122121121112211211112112221122221222212121212211221221111211122221121211111111111111111111", "positions_angstrom": [[7.188, 7.494, 11.619], [4.267, 9.809, 8.861], [3.671, 10.049, 12.094], [0.761, 6.446, 17.907], [3.078, 0.301, 13.429], [1.011, 0.326, 6.813], [6.202, 9.382, 6.94], [5.69, 1.45, 12.786], [4.406, 6.244, 7.282], [1.91, 1.123, 5.712], [3.037, 5.492, 7.673], [6.726, 3.792, 5.252], [10.164, 8.204, 6.701], [1.317, 6.62, 9.7], [8.148, 0.398, 19.612], [1.797, 0.301, 16.094], [8.672, 3.936, 11.505], [7.624, 4.59, 7.671], [1.48, 5.492, 11.93], [6.534, 4.976, 12.377], [4.813, 0.672, 11.672], [2.582, 9.877, 10.848], [8.337, 10.475, 7.931], [10.288, 6.881, 9.242], [7.386, 8.302, 8.979], [1.962, 4.019, 9.573], [8.518, 9.805, 10.921], [5.408, 3.419, 7.534], [9.9, 5.67, 8.236], [2.236, 5.595, 10.507], [4.017, 3.33, 14.646], [10.489, 1.35, 7.519], [3.357, 1.663, 6.239], [1.799, 2.482, 10.58], [8.288, 2.269, 6.599], [2.898, 1.598, 9.8], [2.135, 3.07, 12.049], [0.416, 1.764, 10.662], [8.036, 8.342, 10.519], [9.252, 4.658, 5.749], [2.946, 2.609, 7.52], [0.332, 9.541, 6.088], [6.307, 0.433, 13.84], [2.288, 4.052, 7.848], [7.985, 3.82, 6.28], [8.599, 2.178, 9.235], [7.07, 3.766, 11.45], [4.647, 9.438, 7.32], [2.863, 0.005, 9.374], [0.233, 6.815, 6.066], [1.908, 10.267, 8.038], [6.268, 4.406, 8.524], [8.918, 1.454, 7.837], [4.84, 5.424, 5.916], [3.133, 0.21, 15.081], [10.433, 8.205, 8.315], [4.292, 8.625, 12.334], [6.344, 3.869, 10.01], [7.622, 9.087, 7.594], [9.316, 7.168, 10.5], [4.16, 0.255, 6.466], [5.475, 5.844, 8.491], [8.424, 9.044, 16.21], [4.175, 7.852, 7.072], [10.364, 5.351, 6.704], [8.543, 8.26, 6.541], [1.026, 4.237, 6.847], [1.64, 4.302, 13.046], [2.917, 4.407, 14.064], [4.233, 2.712, 5.322], [6.919, 2.185, 11.94], [5.255, 3.833, 5.938], [4.388, 7.116, 16.401], [6.694, 0.542, 23.687], [7.004, 2.238, 19.628], [6.697, 4.041, 23.697], [1.443, 0.54, 23.688], [7.048, 8.513, 15.41], [2.738, 9.282, 23.319], [4.69, 6.582, 14.016], [7.109, 5.679, 19.627], [9.464, 2.29, 21.928], [5.598, 4.023, 19.915], [2.88, 0.263, 19.483], [5.978, 5.766, 17.878], [9.136, 7.542, 23.74], [6.742, 5.788, 21.736], [1.158, 8.784, 16.333], [9.804, 10.006, 15.994], [6.739, 9.291, 21.73], [1.677, 5.862, 19.596], [0.21, 9.389, 18.325], [8.11, 7.488, 19.933], [8.262, 5.847, 14.637], [6.743, 2.298, 21.734], [2.854, 9.006, 15.032], [9.58, 7.456, 18.507], [1.491, 5.786, 21.736], [2.741, 2.285, 23.321], [6.695, 7.543, 23.689], [9.159, 0.559, 17.835], [8.155, 3.928, 19.994], [7.99, 9.288, 23.314], [4.211, 9.284, 21.928], [0.077, 0.539, 22.214], [7.991, 2.288, 23.318], [5.348, 9.231, 18.244], [7.991, 5.788, 23.321], [2.74, 5.783, 23.323], [0.076, 7.538, 22.215], [3.884, 7.536, 23.746], [6.863, 9.184, 19.614], [3.889, 4.034, 23.748], [9.553, 7.7, 16.309], [5.325, 7.536, 22.218], [0.35, 7.505, 20.145], [4.213, 5.786, 21.935], [9.679, 3.748, 18.502], [1.443, 7.535, 23.691], [0.08, 4.039, 22.218], [0.457, 4.259, 19.968], [1.826, 9.134, 19.576], [9.135, 0.536, 23.739], [9.462, 9.29, 21.922], [3.355, 5.37, 18.562], [3.883, 0.53, 23.741], [1.493, 2.295, 21.734], [4.85, 4.103, 15.844], [0.26, 4.449, 13.84], [5.61, 0.542, 20.049], [4.392, 0.616, 18.294], [5.33, 4.038, 22.222], [3.108, 2.085, 15.182], [4.699, 3.967, 17.967], [2.944, 7.504, 19.949], [4.216, 2.288, 21.934], [1.489, 9.286, 21.732], [9.139, 4.037, 23.741], [5.325, 0.536, 22.216], [8.71, 5.614, 18.168], [4.309, 7.368, 18.367], [1.446, 4.038, 23.696], [4.983, 2.734, 13.498], [9.463, 5.788, 21.932], [0.172, 1.78, 18.292], [3.764, 5.844, 10.671], [5.63, 7.414, 20.031], [5.143, 6.787, 11.97], [8.17, 8.917, 17.898], [1.586, 6.968, 15.292], [4.578, 0.156, 16.006], [1.58, 2.333, 16.806], [10.319, 5.69, 15.613], [2.648, 8.634, 17.737], [6.227, 10.221, 15.405], [8.561, 5.811, 12.57], [0.215, 3.973, 16.776], [6.208, 6.267, 15.518], [3.283, 2.512, 17.951], [3.357, 7.297, 14.981], [5.725, 2.161, 18.068], [8.259, 2.399, 17.963], [7.577, 0.183, 16.412], [8.935, 1.381, 11.028]]}, "structure_after_r2SCAN": {"cell_angstrom": [10.5, 10.5, 29.0], "elements": "O O Si O O Si O Si Si O O O Si O O O O O O O O O O Si O O O O O Si Si O Si Si O O O O Si O O O O Si Si O Si Si Si O O Si Si O Si O O O Si O O O Si O Si O O Si O O O Si O O Hf O O O Hf O Hf O O O O O O Hf O O Hf O O O O O Hf O Hf O Hf O Hf O Hf Hf O Hf Hf Hf O Hf O O Hf O O Hf O Hf O Hf O O O O O O O O Hf Hf O Hf O O O O Hf O Hf O O O O O O Lu O O O Lu Lu O Al Lu O Lu O Al O O O Lu", "tags": "10111001000001111011110001100110010111100010001010000010110100100001101012122121121112211211112112221122221222212121212211221221111211122221121211111111111111111111", "positions_angstrom": [[7.141, 7.297, 11.563], [4.267, 9.809, 8.861], [3.539, 9.739, 11.995], [0.498, 5.759, 17.768], [2.897, -0.078, 13.33], [1.011, 0.326, 6.813], [6.202, 9.382, 6.94], [5.513, 1.189, 12.694], [4.406, 6.244, 7.282], [1.91, 1.123, 5.712], [3.037, 5.492, 7.673], [6.726, 3.792, 5.252], [10.164, 8.204, 6.701], [1.296, 6.559, 9.741], [7.953, -0.188, 19.473], [1.636, -0.194, 15.984], [8.569, 3.614, 11.574], [7.624, 4.59, 7.671], [1.594, 5.427, 11.98], [6.464, 4.735, 12.426], [4.69, 0.349, 11.595], [2.464, 9.699, 10.742], [8.337, 10.475, 7.931], [10.288, 6.881, 9.242], [7.386, 8.302, 8.979], [1.887, 3.949, 9.55], [8.434, 9.692, 11.002], [5.408, 3.419, 7.534], [9.9, 5.67, 8.236], [2.219, 5.5, 10.494], [3.761, 2.906, 14.56], [10.489, 1.35, 7.519], [3.357, 1.663, 6.239], [1.711, 2.372, 10.491], [8.288, 2.269, 6.599], [2.915, 1.534, 9.826], [1.905, 2.933, 11.988], [0.38, 1.555, 10.482], [7.991, 8.231, 10.536], [9.252, 4.658, 5.749], [2.946, 2.609, 7.52], [0.332, 9.541, 6.088], [6.131, 0.23, 13.801], [2.288, 4.052, 7.848], [7.985, 3.82, 6.28], [8.599, 2.178, 9.235], [6.956, 3.548, 11.456], [4.647, 9.438, 7.32], [2.848, -0.046, 9.363], [0.233, 6.815, 6.066], [1.908, 10.267, 8.038], [6.268, 4.406, 8.524], [8.918, 1.454, 7.837], [4.84, 5.424, 5.916], [2.969, -0.276, 14.963], [10.433, 8.205, 8.315], [4.156, 8.313, 12.21], [6.328, 3.839, 10.0], [7.622, 9.087, 7.594], [9.308, 7.132, 10.485], [4.16, 0.255, 6.466], [5.475, 5.844, 8.491], [8.217, 8.547, 16.061], [4.175, 7.852, 7.072], [10.364, 5.351, 6.704], [8.543, 8.26, 6.541], [1.026, 4.237, 6.847], [1.466, 4.156, 12.986], [2.576, 3.992, 14.171], [4.233, 2.712, 5.322], [6.71, 1.962, 11.844], [5.255, 3.833, 5.938], [4.206, 6.61, 16.238], [6.502, -0.064, 23.53], [6.824, 1.656, 19.478], [6.505, 3.436, 23.54], [1.251, -0.066, 23.53], [6.888, 8.082, 15.172], [2.546, 8.677, 23.161], [4.453, 6.117, 13.843], [6.911, 5.117, 19.473], [9.272, 1.684, 21.771], [5.4, 3.446, 19.775], [2.697, -0.34, 19.329], [5.756, 5.204, 17.735], [8.943, 6.936, 23.582], [6.55, 5.183, 21.578], [0.958, 8.31, 16.17], [9.609, 9.514, 15.858], [6.547, 8.686, 21.573], [1.476, 5.27, 19.45], [-0.009, 8.835, 18.215], [7.92, 6.92, 19.786], [8.075, 5.382, 14.642], [6.551, 1.693, 21.576], [2.655, 8.537, 14.854], [9.375, 6.902, 18.366], [1.299, 5.18, 21.578], [2.549, 1.68, 23.164], [6.503, 6.937, 23.532], [8.989, 0.005, 17.72], [7.956, 3.363, 19.842], [7.798, 8.683, 23.157], [4.019, 8.679, 21.771], [-0.115, -0.066, 22.057], [7.799, 1.682, 23.161], [5.127, 8.653, 18.109], [7.799, 5.183, 23.163], [2.547, 5.178, 23.166], [-0.116, 6.933, 22.057], [3.692, 6.93, 23.588], [6.656, 8.604, 19.454], [3.697, 3.429, 23.59], [9.388, 7.219, 16.183], [5.133, 6.931, 22.06], [0.161, 6.905, 19.981], [4.021, 5.181, 21.778], [9.467, 3.206, 18.348], [1.25, 6.93, 23.533], [-0.112, 3.434, 22.061], [0.262, 3.664, 19.815], [1.631, 8.548, 19.426], [8.943, -0.069, 23.582], [9.27, 8.684, 21.765], [3.136, 4.795, 18.389], [3.691, -0.075, 23.584], [1.301, 1.69, 21.577], [4.671, 3.63, 15.724], [-0.013, 4.376, 13.579], [5.42, -0.038, 19.893], [4.208, 0.054, 18.163], [5.138, 3.433, 22.064], [2.961, 1.61, 15.112], [4.51, 3.399, 17.862], [2.752, 6.919, 19.792], [4.023, 1.683, 21.777], [1.297, 8.681, 21.574], [8.946, 3.431, 23.584], [5.132, -0.069, 22.058], [8.481, 5.06, 17.999], [4.107, 6.785, 18.211], [1.254, 3.433, 23.539], [4.683, 2.456, 13.312], [9.271, 5.183, 21.774], [-0.012, 1.233, 18.183], [3.766, 5.633, 10.53], [5.438, 6.817, 19.873], [5.113, 6.524, 11.881], [7.938, 8.331, 17.738], [1.389, 6.505, 15.183], [4.403, -0.375, 15.88], [1.393, 1.81, 16.717], [10.118, 5.213, 15.597], [2.396, 8.021, 17.58], [6.07, 9.79, 15.251], [8.544, 5.502, 12.639], [-0.065, 3.354, 16.554], [5.947, 5.634, 15.347], [3.096, 1.959, 17.874], [3.153, 6.831, 14.844], [5.547, 1.599, 17.914], [8.079, 1.832, 17.836], [7.381, -0.328, 16.33], [8.898, 1.28, 11.011]]}, "run_times": ["melt and quench of 2 cells with the learned potential PET-MAD, 64 runs (164 atoms): 2,341 to 5,345 s each on 4 vCPUs (AMD EPYC, Intel Xeon).", "r²SCAN relaxation, 128 runs (164 atoms): 129 to 1,800 s each on 16 vCPUs (AMD EPYC, Intel Xeon).", "HSE06 single point, 4 runs (164 atoms): 453 to 1,175 s each on 16 vCPUs (AMD EPYC, Intel Xeon)."]}